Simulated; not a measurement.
{"formula": "Cs2MnFe(CN)6", "space_group": "Fm-3m", "property": "electric field gradients and quadrupole couplings", "method": {"name": "r²SCAN", "program": "dft", "known_error": "In our tests on 74 crystals, none a known magnet or with a U, 83 quadrupole couplings lay typically 10% from the measured ones, but small ones can be far off, and in four salts with nearly degenerate d orbitals Fe's Mössbauer splittings were mostly 1.6 to 3 times too large."}, "notes": ["The gradients are for atoms at rest. Vzz is the tensor's principal value of largest size. A coupling is the size of eQVzz/h, for the isotope's tabulated quadrupole moment Q (Stone, IAEA, INDC(NDS)-0833, 2021).", "The gradients are those of the magnetic state, whose order, uneven filling of the orbitals or slight distortion can give a site a gradient or an asymmetry that the structure's symmetry forbids. Where it makes a site's atoms differ, the largest is given. An NQR line leaves out the hyperfine field of that order, which would split it.", "The remaining notes are on the crystal's structure and ground state.", "r²SCAN can choose the wrong magnetic order, or give one to a crystal that really has none."], "caution": "The crystal's structure or ground state is in some doubt; see the notes after the results.", "values": {"sites": {"Cs": {"Vzz_1e21_V_per_m2": 0.0}, "Mn": {"Vzz_1e21_V_per_m2": 0.0}, "Fe": {"Vzz_1e21_V_per_m2": 0.0}, "C": {"Vzz_1e21_V_per_m2": -6.21, "asymmetry": 0.0}, "N": {"Vzz_1e21_V_per_m2": -5.77, "asymmetry": 0.0, "Vzz_axis": "along ⟨100⟩ (towards a neighbouring C)", "isotope": "14N", "quadrupole_coupling_size_MHz": 2.85, "highest_NQR_line_MHz": 2.14}}}, "structure": {"cell": {"a": 10.488}, "sites": [["Cs", "8c", 0.25, 0.25, 0.25], ["Mn", "4a", 0, 0, 0], ["Fe", "4b", 0.5, 0.5, 0.5], ["C", "24e", 0.3211, 0, 0], ["N", "24e", 0.2096, 0, 0]], "relaxed_in": "r²SCAN", "starting_structure": "a calculated one from the Materials Project"}, "ground_state": {"method": "r²SCAN", "program": "dft", "energy_above_hull_meV_per_atom": 0, "magnetic_order": "ferromagnetic"}, "notes_on_the_results": {"notes": ["Among the atoms of N, Vzz lies along 3 different directions.", "By Löwdin's projections, N's p orbital along the axis of Vzz holds 1.47 electrons, and the two across it 1.23 each on average. These counts move charge from anions to cations, so they compare only between sites with like neighbours, and to about 0.03 electron. In our tests such counts followed large changes of a gradient, but not always those of about 10%.", "The remaining notes are on the crystal's structure and ground state.", "The spins lie 7.4 Å or more apart and hardly couple, so they would be paramagnetic at all but the lowest temperatures.", "Without a U, the gap in r²SCAN of a compound with moments on an open d shell can be several times too narrow."]}, "run_times": {"this_property": ["r²SCAN single point with electric field gradients (16 atoms, 128 k-points, spin-polarised): 31 s on 4 vCPUs (AMD EPYC).", "r²SCAN single point (16 atoms, 128 k-points, spin-polarised): 27 s on 4 vCPUs (AMD EPYC).", "Together these used 3.9 vCPU-minutes."]}}